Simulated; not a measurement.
{"formula": "Ba2Mg4Zn3In", "space_group": "P-4m2", "property": "plasma frequency and Fermi velocity", "method": {"name": "r²SCAN", "program": "The DFT code and BoltzTraP2 26.3.1", "known_error": "In our tests on 28 metals, its plasma frequencies missed the measured ones by 13% in the median and were mostly too high, most of all in the magnets Fe and FeSn, at 1.7 and 2.6 times the measured."}, "notes": ["BoltzTraP2 interpolated the bands from 1260 irreducible k-points. The sums over the Fermi surface are at 300 K, without spin–orbit coupling. The plasma frequency is Drude's, unscreened. All electrons are taken to have one mean free path λ, which isn't calculated. Correlations that make electrons heavier are left out.", "These are the figures of the magnetic order that is given, and can change much with that order.", "The remaining notes are on the crystal's structure and ground state.", "r²SCAN can give a metal moments that are too large, or that the real one lacks, and can choose the wrong order."], "caution": "The crystal's structure or ground state is in some doubt; see the notes after the results.", "values": {"plasma_frequency_eV": 3.49, "rms_fermi_velocity_1e5_m_per_s": 4.81, "resistivity_times_mean_free_path_1e-16_ohm_m2": 21.8, "lowest_plasma_frequency_eV": 2.28, "highest_plasma_frequency_eV": 3.96, "resistivity_times_mean_free_path_along_best_axis_1e-16_ohm_m2": 17.4, "resistivity_times_mean_free_path_along_worst_axis_1e-16_ohm_m2": 44.2, "spin_polarisation_of_current_percent": -3}, "structure": {"cell": {"a": 4.968, "c": 11.033}, "sites": [["Ba", "2g", 0, 0.5, 0.2555], ["Mg", "1a", 0, 0, 0], ["Mg", "1b", 0.5, 0.5, 0], ["Mg", "2g", 0, 0.5, 0.6359], ["Zn", "1c", 0.5, 0.5, 0.5], ["Zn", "2g", 0, 0.5, 0.8855], ["In", "1d", 0, 0, 0.5]], "relaxed_in": "r²SCAN", "starting_structure": "a calculated one from the Alexandria database"}, "ground_state": {"method": "r²SCAN", "program": "dft", "energy_above_hull_meV_per_atom": 92, "magnetic_order": "ferromagnetic", "kind_of_order_is_decided_in_this_method": false}, "notes_on_the_results": {"notes": ["The plasma frequency is 3.96 eV in the ab plane and 2.28 along c, with a root mean square of 3.49.", "The resistivity times λ is 17.4 × 10⁻¹⁶ Ω m² in the ab plane and 44.2 along c, with a harmonic mean of 21.8.", "The mean plasma frequency is 2.43 eV for the majority spin and 2.51 eV for the minority spin, which add in squares. In these sums the two spins have 0.29 and 0.26 states per eV and atom, with root-mean-square velocities of 4.62 and 5.02 × 10⁵ m/s. With one relaxation time, the current's spin polarisation is 3%, in favour of the minority spin.", "The remaining notes are on the crystal's structure and ground state.", "The crystal's relaxation moved far from the starting structure.", "The magnetic order is undecided, since no order with opposed spins was tried."]}, "run_times": {"this_property": ["r²SCAN single point with band energies, 9 runs (10 atoms, 294 k-points, spin-polarised): from 22 s (bands at 40 k-points) to 1.9 min (bands at 1,260 k-points) on 16 vCPUs (AMD EPYC), summing to 6.9 min.", "BoltzTraP2, band interpolation and Boltzmann transport, 5 runs (10 atoms): from 5 s (15 bands, 40 irreducible k-points) to 18 s (16 bands, 1,260 irreducible k-points) on 4 vCPUs (AMD EPYC), summing to 41 s.", "Together these used 1.9 vCPU-hours."]}}